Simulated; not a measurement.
{"subject": "A step of wet etching: the Al–Sb bond of Al(OH)₂(H₂O)–SbH₂, attacked in water by HF, with 3 further water molecules", "context": "The cluster is a free molecule that stands for one site of AlSb, with no lattice to hold it. A metal starts with at most four neighbours here, fewer than it has in many solids, and so may react far more easily than its film. Its levels include its uptake of water, which is taken to be fast, so they aren't like for like with a nonmetal's. It can take up only the case's own few waters, which it shares with any second metal, so it may still have too few. The etchant is met in dilute HF. Clusters and etchants are crossed systematically, so this needn't be a workable etch, and one step's rate isn't a film's etch rate.", "cluster_smiles": "[OH][Al:1]([OH])(<-[OH2])[SbH2:2]", "etchant_smiles": "[FH:3]", "numbered_atoms": "1 is the centre, 2 leaves it, and 3 or an atom like it attacks. Protons on N, O, S and halogens are free to move, so the names are of the starting forms.", "total_charge": 0, "method": {"search": "A learned potential (OrbMol-v2), with a correction for the solvent that we fitted to DFT, searched at random for the complexes, intermediates and saddles, with protons passing directly or by way of the other molecules. It kept only paths on which the named etchant breaks the named bond, though a water may bind the centre too, and which leave the cluster's other bonds whole. So an attack by another of the molecules, on another bond or on a capping group may be faster. Most of that search ran on a quicker network that we taught to copy the potential, which then refined the lowest. A second search tried more of the waters on each metal, and other ways of sharing them and their protons, at the minima and saddles of the likelier paths, and a third did so again at those that then seemed to decide the barrier. DFT converged those that seemed clearly lower, and ωB97M-V chose among them. B3LYP-D4 binds each of a metal's ligands about 10 kJ/mol more weakly than ωB97M-V. That, and its liking for H₃O⁺, were then allowed for in choosing those forms, the paths and the side wells. All structures are closed shells, so no path by way of radicals, or of the solid's own electrons and holes, was searched.", "structures_and_vibrations": "B3LYP-D4 in PySCF, in a C-PCM continuum of water with SMD's radii (but at least 2 Å for metals), then converged the lowest candidates, followed each saddle downhill to both its ends by relaxations in short steps, and gave the vibrations, by differences of its forces. Its basis is def2-SVP on H to F, and def2-TZVP on heavier atoms without the main groups' f functions, with diffuse functions on N, chalcogens and halogens. Every structure, vibration and energy here is from DFT or beyond. ", "energies": "Final energies are single points by PySCF, in the def2-TZVPD basis with density fitting, in SMD's continuum of water at 25 °C, with SMD18's radii for Br and I and at least 2 Å for each metal. Elements past Kr have def2's scalar-relativistic core potentials, and there is no other relativity, no spin–orbit coupling and no counterpoise correction. The second continuum is C-PCM, with 1.2 times the van der Waals radii (1.32 Å for H, and at least 2.4 Å for metals) and no surface tensions. The values in a vacuum are on the same structures. There most ions with two or more negative charges don't bind their last electrons, which only the basis holds in. CCSD(T) is a composite estimate of its basis limit in a vacuum, with ωB97M-V's solvation energy added: Hartree–Fock in quadruple zeta, MP2's correlation extrapolated from triple and quadruple zeta (both by PySCF), and Psi4's DLPNO-CCSD(T) less its local MP2 in triple zeta, with its normal cut-offs, but for a tight one on pairs and looser ones on triples. The bases are jun-cc-pV(n+d)Z for H, B to F and Al to Cl, cc-pwCVnZ for the d block, and aug-cc-pwCVnZ less its highest diffuse shell for the heavier p block, with core potentials from Cu on. The d block's outer cores and the heavier p block's d shells are correlated, and other cores are frozen. On 14 small reactions of ours, the local approximation was 0.014 eV (0.6% of their mean size) from canonical CCSD(T) on average, and at most 0.04 eV (3%), and bound every complex a little too weakly.", "charges_and_bond_orders": "Charges, Wiberg's bond orders (both in intrinsic atomic orbitals) and frontier levels are ωB97M-V's in SMD. Atoms are numbered by their lines in that point's own structure, and angles are in degrees.", "free_energies": "A free energy adds to each method's energy the zero-point and thermal terms of a rigid rotor and harmonic oscillator, with Grimme's free-rotor entropy for soft modes, at 1 mol/L. Each state is the lowest arrangement that was found for it, with no symmetry number or entropy of conformers, so values are for one bond. Changes of conformer and of hydrogen bonds, the moves of protons away from an intermediate's centre or within the reactants' and products' complexes, and a metal's uptake of water are all taken to be fast.", "barriers_and_rates": "The barrier is the largest rise in free energy along the path, from the separate reactants, their complex, or any intermediate that is reached before that rise's top. B3LYP-D4, with estimated thermal terms, judges which minima off the path are so reached. But where such a minimum seemed deep enough to raise the barrier, and its way in lay within about 30 kJ/mol of that top, ωB97M-V at 25 °C settles it for all methods. Every method's barrier is along the path that is lowest by ωB97M-V, which needn't be its own lowest. Rates are Eyring's, with no tunnelling or recrossing. The continuum is that of pure water at 25 °C at every temperature, which is a rough stand-in for a hot or concentrated bath, and its own entropy is counted in the energy. Bringing molecules together costs a gas's entropy here, so a barrier from the separate reactants probably grows too fast with temperature, by roughly 15 kJ/mol in 100 K, and these rates give no reliable activation energy."}, "known_errors": "These calculations missed their check against measurements, in every method. On 31 measured rates of molecules in water, ωB97M-V's barriers are 13 kJ/mol (17%) off on average, which is over a hundredfold in rate. It orders 49 of 53 clearly different pairs of molecules' rates rightly, but its differences are about as far off as the measured ones are large. Against 19 etch rates of Si, Ge and their compounds, each taken as one site's barrier, it's 27 kJ/mol (30%) off, and orders only 16 of 21 clear pairs rightly, so it doesn't predict selectivities. Its 22 activation energies are 30 kJ/mol (51%) too low on average. No molecule tested an oxidation, fluoride's attack on Si, or any bond of Si or Ge but Si–O, and nothing tested HfO₂, ZrO₂, a low-k film or any III–V compound but AlN. For metals, ωB97M-V's barriers are 15 kJ/mol (29%) too low on average for eight exchanges on dissolved Al and Ga. Against nine etch rates of metals' oxides they are 44 (54%) too low, and order only 8 of 14 clear pairs rightly. In our own tests, three new searches in place of the one, with an earlier and less thorough way of following them up, moved 102 barriers by 4 kJ/mol (6%) on average, 13 of them by over 10, and by at most 26. Converging and vibrating the structures again in a triple-zeta basis on every atom moved 21 smaller cases' barriers by 1.2 kJ/mol (1.4%) on average, and by at most 4. The forces leave out the grid's response. Adding it, on a finer grid, moved 34 structures' free energies by 0.3 kJ/mol on average (0.4% of a typical barrier), and by at most 3.", "separate_reactants": {"about": "The zero of every level is the cluster alone at 1 mol/L, and the etchant together with its waters at 1 mol/L, each in the continuum. Its metal has taken up no more water there, so the other levels include any that it then binds.", "cluster": {"centre": "Al2", "centre's_charge": 1.28, "centre's_neighbours": [{"atoms": "Al2–Sb5", "group": "SbH₂, which leaves", "length_ang": 2.67, "bond_order": 0.86, "charge": -0.09}, {"atoms": "Al2–O1", "group": "OH", "length_ang": 1.747, "bond_order": 0.64, "charge": -0.99, "hydrogen_bonds_accepted": 0, "angle_from_the_leaving_atom": 115}, {"atoms": "Al2–O3", "group": "OH", "length_ang": 1.747, "bond_order": 0.65, "charge": -0.99, "hydrogen_bonds_accepted": 0, "angle_from_the_leaving_atom": 119}, {"atoms": "Al2–O4", "group": "OH₂", "length_ang": 1.916, "bond_order": 0.35, "charge": -0.7, "hydrogen_bonds_accepted": 0, "angle_from_the_leaving_atom": 108}], "highest_filled_eV": -8.032, "lowest_empty_eV": 0.6}, "etchant_with_its_waters": {"molecules": "HF + 3 H₂O", "highest_filled_eV": -11.694}}, "mechanism": "binding first: the metal takes a new group, beside its waters or in place of one, and the bond breaks afterwards", "lowest_path_found": [{"point": "the reactants' complex", "molecules": "AlSbH₆O₃ + HF + 3 H₂O", "free_energy_at_25_C_kJ_per_mol": {"ωB97M-V": -10.7, "PBE0-D3(BJ)": -20.8, "r²SCAN-D4": -21.5, "LC-ωPBE-D3(BJ)": -14.0, "ωB97M-V in C-PCM": -20.5}, "energy_without_thermal_terms_by_ωB97M-V_kJ_per_mol": -67.4, "centre": "Al2", "centre's_charge": 1.27, "centre's_neighbours": [{"atoms": "Al2–Sb5", "group": "SbH₂, which leaves", "length_ang": 2.661, "bond_order": 0.89, "charge": -0.06}, {"atoms": "Al2–O1", "group": "OH", "length_ang": 1.794, "bond_order": 0.52, "charge": -0.86, "hydrogen_bonds_accepted": 1, "angle_from_the_leaving_atom": 113}, {"atoms": "Al2–O3", "group": "OH", "length_ang": 1.755, "bond_order": 0.62, "charge": -0.93, "hydrogen_bonds_accepted": 1, "angle_from_the_leaving_atom": 120}, {"atoms": "Al2–O4", "group": "OH₂", "length_ang": 1.842, "bond_order": 0.44, "charge": -0.76, "hydrogen_bonds_accepted": 0, "angle_from_the_leaving_atom": 107}]}, {"point": "saddle 1", "what": "Between the two ends of its descents, Al2–F6 forms and H16 moves from F6 to O8.", "unstable_mode_per_cm": "68i", "that_mode_mostly_changes": ["Al2–F6"], "free_energy_at_25_C_kJ_per_mol": {"ωB97M-V": 20.4, "PBE0-D3(BJ)": 20.5, "r²SCAN-D4": 15.5, "LC-ωPBE-D3(BJ)": 20.2, "ωB97M-V in C-PCM": 20.1}, "energy_without_thermal_terms_by_ωB97M-V_kJ_per_mol": -40.2, "centre": "Al2", "centre's_charge": 1.24, "centre's_neighbours": [{"atoms": "Al2–Sb5", "group": "SbH₂, which leaves", "length_ang": 2.693, "bond_order": 0.81, "charge": -0.13}, {"atoms": "Al2–O1", "group": "OH", "length_ang": 1.771, "bond_order": 0.57, "charge": -0.94, "hydrogen_bonds_accepted": 1, "angle_from_the_leaving_atom": 118}, {"atoms": "Al2–O3", "group": "OH", "length_ang": 1.757, "bond_order": 0.64, "charge": -0.99, "hydrogen_bonds_accepted": 0, "angle_from_the_leaving_atom": 118}, {"atoms": "Al2–O4", "group": "OH₂", "length_ang": 1.916, "bond_order": 0.36, "charge": -0.73, "hydrogen_bonds_accepted": 0, "angle_from_the_leaving_atom": 102}, {"atoms": "Al2–F6", "group": "FH", "length_ang": 2.366, "bond_order": 0.17, "charge": -0.51, "hydrogen_bonds_accepted": 0, "angle_from_the_leaving_atom": 85}], "other_changing_bonds": [{"atoms": "F6–H16", "length_ang": 1.024, "bond_order": 0.54}, {"atoms": "O8–H16", "length_ang": 1.391, "bond_order": 0.27}]}, {"point": "intermediate 1", "what": "an intermediate with the bond whole, and a new group other than water on the metal", "molecules": "AlSbH₅O₂F + 4 H₂O", "free_energy_at_25_C_kJ_per_mol": {"ωB97M-V": -42.8, "PBE0-D3(BJ)": -49.4, "r²SCAN-D4": -49.9, "LC-ωPBE-D3(BJ)": -43.3, "ωB97M-V in C-PCM": -52.3}, "energy_without_thermal_terms_by_ωB97M-V_kJ_per_mol": -109.4, "centre": "Al2", "centre's_charge": 1.29, "centre's_neighbours": [{"atoms": "Al2–Sb5", "group": "SbH₂, which leaves", "length_ang": 2.659, "bond_order": 0.89, "charge": -0.07}, {"atoms": "Al2–O1", "group": "OH", "length_ang": 1.773, "bond_order": 0.56, "charge": -0.91, "hydrogen_bonds_accepted": 2, "angle_from_the_leaving_atom": 114}, {"atoms": "Al2–O3", "group": "OH₂", "length_ang": 1.838, "bond_order": 0.44, "charge": -0.77, "hydrogen_bonds_accepted": 0, "angle_from_the_leaving_atom": 108}, {"atoms": "Al2–F6", "group": "F", "length_ang": 1.711, "bond_order": 0.56, "charge": -0.66, "hydrogen_bonds_accepted": 0, "angle_from_the_leaving_atom": 117}]}, {"point": "saddle 2", "what": "Between the two ends of its descents, Al2–Sb5 breaks.", "unstable_mode_per_cm": "107i", "that_mode_mostly_changes": ["Al2–Sb5"], "free_energy_at_25_C_kJ_per_mol": {"ωB97M-V": -18.2, "PBE0-D3(BJ)": -17.7, "r²SCAN-D4": -24.6, "LC-ωPBE-D3(BJ)": -8.0, "ωB97M-V in C-PCM": -23.8}, "energy_without_thermal_terms_by_ωB97M-V_kJ_per_mol": -86.8, "centre": "Al2", "centre's_charge": 1.53, "centre's_neighbours": [{"atoms": "Al2–Sb5", "group": "SbH₂, which leaves", "length_ang": 3.524, "bond_order": 0.26, "charge": -0.47}, {"atoms": "Al2–O1", "group": "OH₂", "length_ang": 1.846, "bond_order": 0.42, "charge": -0.74, "hydrogen_bonds_accepted": 0, "angle_from_the_leaving_atom": 172}, {"atoms": "Al2–O3", "group": "OH", "length_ang": 1.742, "bond_order": 0.62, "charge": -0.94, "hydrogen_bonds_accepted": 1, "angle_from_the_leaving_atom": 82}, {"atoms": "Al2–O4", "group": "OH₂", "length_ang": 1.84, "bond_order": 0.42, "charge": -0.75, "hydrogen_bonds_accepted": 0, "angle_from_the_leaving_atom": 74}, {"atoms": "Al2–F6", "group": "F", "length_ang": 1.692, "bond_order": 0.57, "charge": -0.65, "hydrogen_bonds_accepted": 0, "angle_from_the_leaving_atom": 85}]}, {"point": "intermediate 2", "what": "an intermediate with the bond broken, and a new group other than water on the metal", "molecules": "AlH₉O₅F⁺ + SbH₂⁻ + H₂O", "free_energy_at_25_C_kJ_per_mol": {"ωB97M-V": -56.7, "PBE0-D3(BJ)": -41.5, "r²SCAN-D4": -60.3, "LC-ωPBE-D3(BJ)": -42.6, "ωB97M-V in C-PCM": -64.0}, "energy_without_thermal_terms_by_ωB97M-V_kJ_per_mol": -129.9, "centre": "Al2", "centre's_charge": 1.51, "centre's_neighbours": [{"atoms": "Al2–Sb5", "group": "SbH₂, which leaves", "length_ang": 4.47, "bond_order": 0, "charge": -0.5}, {"atoms": "Al2–O1", "group": "OH", "length_ang": 1.801, "bond_order": 0.52, "charge": -0.96, "hydrogen_bonds_accepted": 1, "angle_from_the_leaving_atom": 61}, {"atoms": "Al2–O3", "group": "OH₂", "length_ang": 1.968, "bond_order": 0.34, "charge": -0.71, "hydrogen_bonds_accepted": 0, "angle_from_the_leaving_atom": 49}, {"atoms": "Al2–O4", "group": "OH₂", "length_ang": 1.983, "bond_order": 0.32, "charge": -0.69, "hydrogen_bonds_accepted": 0, "angle_from_the_leaving_atom": 124}, {"atoms": "Al2–F6", "group": "F", "length_ang": 1.751, "bond_order": 0.48, "charge": -0.69, "hydrogen_bonds_accepted": 0, "angle_from_the_leaving_atom": 121}, {"atoms": "Al2–O7", "group": "OH₂", "length_ang": 1.963, "bond_order": 0.34, "charge": -0.71, "hydrogen_bonds_accepted": 0, "angle_from_the_leaving_atom": 133}, {"atoms": "Al2–O9", "group": "OH₂", "length_ang": 1.988, "bond_order": 0.33, "charge": -0.69, "hydrogen_bonds_accepted": 0, "angle_from_the_leaving_atom": 57}]}, {"point": "saddle 3", "what": "Between the two ends of its descents, H12 moves from O4 to Sb5.", "unstable_mode_per_cm": "1255i", "that_mode_mostly_changes": ["O4–H12", "Sb5–H12"], "free_energy_at_25_C_kJ_per_mol": {"ωB97M-V": -36.9, "PBE0-D3(BJ)": -34.8, "r²SCAN-D4": -54.3, "LC-ωPBE-D3(BJ)": -28.5, "ωB97M-V in C-PCM": -40.1}, "energy_without_thermal_terms_by_ωB97M-V_kJ_per_mol": -99.4, "centre": "Al2", "centre's_charge": 1.56, "centre's_neighbours": [{"atoms": "Al2–Sb5", "group": "SbH₂, which leaves", "length_ang": 4.338, "bond_order": 0, "charge": -0.22}, {"atoms": "Al2–O1", "group": "OH₂", "length_ang": 1.94, "bond_order": 0.36, "charge": -0.72, "hydrogen_bonds_accepted": 0, "angle_from_the_leaving_atom": 119}, {"atoms": "Al2–O3", "group": "OH", "length_ang": 1.767, "bond_order": 0.58, "charge": -0.95, "hydrogen_bonds_accepted": 1, "angle_from_the_leaving_atom": 83}, {"atoms": "Al2–O4", "group": "OH₂", "length_ang": 1.822, "bond_order": 0.47, "charge": -0.81, "hydrogen_bonds_accepted": 0, "angle_from_the_leaving_atom": 43}, {"atoms": "Al2–F6", "group": "F", "length_ang": 1.717, "bond_order": 0.54, "charge": -0.67, "hydrogen_bonds_accepted": 0, "angle_from_the_leaving_atom": 141}, {"atoms": "Al2–O7", "group": "OH₂", "length_ang": 1.997, "bond_order": 0.32, "charge": -0.69, "hydrogen_bonds_accepted": 0, "angle_from_the_leaving_atom": 60}], "other_changing_bonds": [{"atoms": "O4–H12", "length_ang": 1.25, "bond_order": 0.38}, {"atoms": "Sb5–H12", "length_ang": 2.018, "bond_order": 0.55}]}, {"point": "the products' complex", "molecules": "AlH₄O₃F + SbH₃ + 3 H₂O", "free_energy_at_25_C_kJ_per_mol": {"ωB97M-V": -116.4, "PBE0-D3(BJ)": -107.0, "r²SCAN-D4": -118.2, "LC-ωPBE-D3(BJ)": -112.0, "ωB97M-V in C-PCM": -108.9}, "energy_without_thermal_terms_by_ωB97M-V_kJ_per_mol": -165.3, "centre": "Al2", "centre's_charge": 1.58, "centre's_neighbours": [{"atoms": "Al2–Sb5", "group": "SbH₃, which leaves", "length_ang": 4.037, "bond_order": 0, "charge": 0.35}, {"atoms": "Al2–O1", "group": "OH", "length_ang": 1.738, "bond_order": 0.65, "charge": -0.99, "hydrogen_bonds_accepted": 0}, {"atoms": "Al2–O3", "group": "OH", "length_ang": 1.752, "bond_order": 0.59, "charge": -0.94, "hydrogen_bonds_accepted": 1}, {"atoms": "Al2–O4", "group": "OH₂", "length_ang": 1.826, "bond_order": 0.43, "charge": -0.77, "hydrogen_bonds_accepted": 0}, {"atoms": "Al2–F6", "group": "F", "length_ang": 1.704, "bond_order": 0.55, "charge": -0.67, "hydrogen_bonds_accepted": 0}]}], "barrier": {"at_25_C_kJ_per_mol": {"ωB97M-V": 31.1, "PBE0-D3(BJ)": 41.3, "r²SCAN-D4": 37.1, "LC-ωPBE-D3(BJ)": 35.2, "ωB97M-V in C-PCM": 40.6}, "range_over_the_methods_kJ_per_mol": 10.2, "that_range_as_percent_of_ωB97M-V's_barrier": 33, "by_ωB97M-V_it_runs": "from the reactants' complex to saddle 1", "its_parts_by_ωB97M-V_kJ_per_mol": {"energy_in_a_vacuum": 70.8, "the_continuum": -43.6, "zero_point_energy": 2.1, "thermal_enthalpy": -0.4, "minus_T_times_entropy": 2.1}, "the_same_rise_by_the_structures'_B3LYP-D4_kJ_per_mol": 49.5}, "rates": [{"celsius": 25, "barrier_by_ωB97M-V_kJ_per_mol": 31.1, "log10_of_the_rate_per_second_with_1_mol_per_L_of_etchant": {"ωB97M-V": 7.3, "PBE0-D3(BJ)": 5.6, "r²SCAN-D4": 6.3, "LC-ωPBE-D3(BJ)": 6.6, "ωB97M-V in C-PCM": 5.7}}, {"celsius": 80, "barrier_by_ωB97M-V_kJ_per_mol": 31.4, "log10_of_the_rate_per_second_with_1_mol_per_L_of_etchant": {"ωB97M-V": 8.2, "PBE0-D3(BJ)": 6.7, "r²SCAN-D4": 7.3, "LC-ωPBE-D3(BJ)": 7.5, "ωB97M-V in C-PCM": 6.8}}], "net_reaction": {"about": "That bond's reaction with the neutral reagent, between separate molecules in the continuum with no explicit water, each at 1 mol/L but for water, which is pure. Against eight measured equilibria, ωB97M-V's net reactions are 28 kJ/mol (109%) too favourable for the four in which HF replaces a borate's OH, and 6 (47%) off on average for the rest. Against the NBS tables (Wagman et al., J. Phys. Chem. Ref. Data 11, Suppl. 2, 1982), ωB97M-V in SMD hydrates a lone HF 14 kJ/mol (43%) too weakly, and a water 4 kJ/mol (16%) too strongly, which by itself makes the side with HF too high.", "smiles": "F + [OH][Al]([OH])(<-[OH2])[SbH2] >> [OH][Al]([OH])(<-[OH2])[F] + [SbH3]", "free_energy_at_25_C_kJ_per_mol": {"ωB97M-V": -143.4, "PBE0-D3(BJ)": -127.7, "r²SCAN-D4": -145.2, "LC-ωPBE-D3(BJ)": -134.8, "CCSD(T)": -141.2, "ωB97M-V in C-PCM": -139.2}, "energy_without_thermal_terms_by_ωB97M-V_kJ_per_mol": -135.6}, "starts_in_the_search": 9479, "series": ["Al(OH)₂(H₂O) bound to an element of group V, in which what changes is the group that leaves", "M(OH)₂(H₂O)–SbH₂, in which what changes is the element M", "Al(OH)₂(H₂O)–SbH₂ with each etchant"], "structures_ang": {"the separate cluster": ["O 2.089 0.196 0.515", "Al 0.450 0.188 -0.092", "O 0.318 0.908 -1.678", "O -0.351 1.629 0.884", "Sb -0.935 -2.030 0.450", "H 2.297 -0.392 1.254", "H 0.260 0.312 -2.437", "H -1.242 1.931 0.632", "H -0.315 1.627 1.857", "H -0.281 -2.863 -0.909", "H -2.290 -1.507 -0.477"], "the reactants' complex": ["O -0.768 0.720 1.376", "Al -0.968 -0.344 -0.054", "O -0.703 -1.994 0.481", "O 0.495 0.144 -1.061", "Sb -3.140 0.240 -1.478", "F -0.229 3.015 1.079", "O 0.574 2.719 -1.495", "O 1.772 -2.654 1.300", "O 2.805 -0.713 -0.266", "H -1.384 0.603 2.114", "H -1.121 -2.705 -0.026", "H 0.552 1.125 -1.305", "H 1.420 -0.161 -0.759", "H -4.193 -0.234 -0.201", "H -3.229 -1.329 -2.183", "H -0.479 1.995 1.235", "H -0.121 3.006 -2.107", "H 0.263 2.991 -0.602", "H 1.824 -2.508 2.257", "H 0.829 -2.448 1.053", "H 3.269 -0.047 0.265", "H 2.530 -1.421 0.378"], "saddle 1": ["O -0.138 -0.555 1.720", "Al 0.767 0.310 0.467", "O 2.123 1.344 0.892", "O 1.898 -1.187 0.079", "Sb -0.417 0.722 -1.916", "F -0.557 2.120 1.222", "O 0.718 -3.362 -0.689", "O -0.568 4.060 -0.216", "O -1.450 -2.707 0.776", "H -0.784 -0.026 2.207", "H 1.925 2.265 1.101", "H 2.680 -1.013 -0.469", "H 1.474 -2.049 -0.260", "H -2.016 0.556 -1.300", "H -0.385 -0.935 -2.383", "H -0.581 2.941 0.610", "H 0.506 -3.301 -1.634", "H -0.146 -3.211 -0.219", "H -1.013 -1.887 1.141", "H -0.438 3.777 -1.138", "H -2.171 -2.379 0.217", "H -1.427 4.516 -0.207"], "intermediate 1": ["O 1.250 -0.821 0.189", "Al 0.728 0.018 -1.283", "O -0.582 1.157 -0.677", "O 0.121 2.774 1.220", "Sb -0.361 -1.595 -3.095", "F 1.953 1.082 -1.829", "O -2.642 -0.135 0.230", "O 1.622 0.818 2.327", "O -0.957 -1.907 1.400", "H 1.508 0.171 1.582", "H -1.048 -2.827 1.110", "H 0.711 2.142 1.712", "H 0.697 3.498 0.930", "H 1.144 -2.359 -3.437", "H -0.132 -0.481 -4.388", "H 1.190 0.405 3.090", "H -1.435 0.705 -0.358", "H -0.319 1.844 0.028", "H -0.125 -1.581 0.971", "H -2.128 -0.869 0.661", "H 1.950 -1.484 0.103", "H -3.144 -0.556 -0.485"], "saddle 2": ["O 0.685 1.576 -1.168", "Al 0.576 -0.262 -1.306", "O -1.127 -0.450 -0.995", "O 1.737 -0.707 0.051", "Sb 0.513 -3.780 -1.127", "F 1.291 -0.496 -2.822", "O 0.975 0.095 2.343", "O -0.640 2.875 0.569", "O -1.573 0.519 1.489", "H 1.530 2.025 -1.333", "H -1.417 -1.377 -1.020", "H 1.756 -1.695 0.075", "H 1.485 -0.370 1.000", "H 0.273 -3.674 -2.835", "H -1.183 -3.553 -0.863", "H -1.530 0.090 0.591", "H 0.014 0.266 2.170", "H 1.352 0.954 2.591", "H 0.146 2.131 -0.480", "H -1.318 3.442 0.170", "H -1.131 2.135 1.009", "H -2.414 0.256 1.892"], "intermediate 2": ["O -0.791 0.913 0.101", "Al 0.814 0.164 0.431", "O 0.067 -0.960 1.864", "O 1.216 1.594 1.746", "Sb -2.822 -2.433 0.563", "F 2.408 -0.491 0.739", "O 1.606 1.282 -0.974", "O -0.576 2.075 -2.257", "O 0.480 -1.290 -0.883", "H -1.557 0.330 0.229", "H 0.667 -1.643 2.209", "H 1.923 1.428 2.391", "H 0.955 1.623 -1.650", "H -2.031 -2.573 -0.978", "H -3.397 -0.861 0.115", "H 1.126 -2.016 -0.872", "H 2.379 0.934 -1.446", "H 0.465 1.963 2.240", "H -0.868 1.628 -1.407", "H -0.871 1.490 -2.972", "H -0.786 -1.443 1.600", "H -0.406 -1.714 -0.790"], "saddle 3": ["O 1.997 -0.350 1.242", "Al 0.600 -1.275 0.262", "O -0.651 -0.836 1.429", "O 0.856 -0.138 -1.139", "Sb -1.912 0.953 -2.485", "F 1.476 -2.748 0.371", "O -0.729 -2.241 -0.873", "O 1.590 2.215 1.387", "O -1.084 1.833 1.314", "H 1.894 0.652 1.364", "H -1.508 -1.271 1.325", "H -0.168 0.313 -1.696", "H 1.449 0.621 -1.019", "H -2.733 -0.498 -2.010", "H -1.620 0.294 -4.053", "H -0.988 0.842 1.349", "H -1.374 -1.666 -1.340", "H -0.374 -2.846 -1.546", "H 2.253 -0.721 2.101", "H 1.843 2.647 2.217", "H 0.595 2.202 1.383", "H -1.412 2.018 0.419"], "the products' complex": ["O 0.743 0.813 2.610", "Al 1.387 0.130 1.147", "O 1.040 -1.555 0.813", "O 0.794 1.155 -0.243", "Sb -2.615 -0.345 0.917", "F 3.082 0.307 1.147", "O -1.012 3.000 0.202", "O 1.121 -2.368 -1.749", "O 0.428 0.101 -2.570", "H -0.218 0.807 2.717", "H 0.183 -1.885 1.121", "H 0.651 0.771 -1.176", "H 0.113 1.878 -0.074", "H -1.937 -1.654 1.799", "H -4.129 -1.150 0.796", "H 0.718 -0.835 -2.394", "H -1.750 2.518 0.615", "H -0.723 3.635 0.878", "H 1.144 -2.110 -0.786", "H 2.024 -2.648 -1.961", "H 1.042 0.444 -3.238", "H -2.083 -1.007 -0.574"]}, "run_times": ["search by a learned potential (OrbMol-v2) plus a model of solvation, 6 runs (11 to 22 atoms): 68 to 2,116 s each on 16 vCPUs (AMD EPYC).", "convergence of saddles, with the descents to their ends, by B3LYP-D4 in C-PCM water, in PySCF, 9 runs (22 atoms): 414 to 1,217 s each on 8 vCPUs (AMD EPYC, Intel Xeon).", "relaxation of the lowest candidates by B3LYP-D4 in C-PCM water, in PySCF, 6 runs (22 atoms): 201 to 1,233 s each on 8 vCPUs (AMD EPYC, Intel Xeon).", "vibrations by B3LYP-D4 in C-PCM water, in PySCF, 8 runs (22 atoms): 487 to 590 s each on 16 vCPUs (AMD EPYC, Intel Xeon).", "def2-TZVPD single points in PySCF, in four functionals in SMD water, and in ωB97M-V also in C-PCM and a vacuum, 20 runs (2 to 22 atoms): 11 to 786 s each on 4 vCPUs (AMD EPYC, Intel Xeon).", "relaxation of the lowest candidates by B3LYP-D4 in C-PCM water, in PySCF, 9 runs (2 to 11 atoms): 12 to 148 s each on 4 vCPUs (AMD EPYC, Intel Xeon).", "vibrations by B3LYP-D4 in C-PCM water, in PySCF, 6 runs (2 to 11 atoms): 7 to 202 s each on 4 vCPUs (AMD EPYC, Intel Xeon).", "search by a learned potential (OrbMol-v2) plus a model of solvation, 3 runs (2 to 9 atoms): 11 to 191 s each on 4 vCPUs (AMD EPYC)."]}